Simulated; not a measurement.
{"formula": "BiSiTe3", "space_group": "R-3", "property": "Seebeck coefficient against doping and temperature", "of": {"carriers": "electrons"}, "method": {"name": "Boltzmann equation at a constant relaxation time, on r²SCAN's bands with spin–orbit coupling and without rVV10", "program": "The DFT code and BoltzTraP2 26.3.1", "known_error": "In our tests on 18 doped crystals with gaps under 1 eV in r²SCAN, it missed 76 measured coefficients by 24 μV/K in the median, and nine in ten by under 100."}, "notes": ["BoltzTraP2 interpolated the bands from 122 k-points that symmetry leaves distinct, and misses further points near the edges by about 2 meV.", "The undoped values hang on the gap, and the coefficient above all on the assumption that electrons and holes have the same relaxation time. At 300 K they hold only for a perfect crystal, since a real one's defects can outnumber so few carriers.", "Each mass is that of one parabolic band with as many electrons and the same conductivity or Seebeck coefficient. Those are of the electrons alone, and count the undoped crystal's own among them.", "The values without an axis are for grains of all orientations side by side.", "While one sign of carrier conducts, the coefficient depends on how the relaxation time changes with energy, and not on its length. The second set of values has scattering in proportion to the density of states, which in doped crystals missed measurements by more, nearly always falling short, and sometimes had the wrong sign.", "Doping only moves the Fermi level in the static crystal's bands, which is crude at 10²¹ per cm³. Phonon drag and polarons are left out, and whether the crystal can be so doped or so heated isn't calculated.", "The remaining notes are on the crystal's structure and ground state.", "The ground state's two gaps alone don't show whether spin–orbit coupling has inverted the bands.", "Without spin–orbit coupling, the gap in r²SCAN+rVV10 of a compound of Pb, Bi or Po can be far wider than the real one, as it is in PbTe and Bi₂Te₃.", "With spin–orbit coupling a gap in r²SCAN+rVV10 is usually too narrow, unless the bands are inverted, so it needn't be nearer the real one than the gap without."], "caution": "Some of these results are doubtful; see the notes after them.", "structure": {"cell": {"a": 7.302, "c": 21.84}, "sites": [["Bi", "6c", 0, 0, 0.1671], ["Si", "6c", 0, 0, 0.4471], ["Te", "18f", 0.002, 0.3272, 0.591]], "relaxed_in": "r²SCAN+rVV10", "starting_structure": "a calculated one from the Open Quantum Materials Database"}, "values": {"net_doping_per_cm3": [1e+18, 1e+19, 1e+20, 1e+21], "seebeck_coefficient_microvolt_per_K": {"300 K": [-275, -125, -63, -23], "600 K": [-274, -238, -126, -44], "900 K": [-86, -224, -176, -62]}, "seebeck_coefficient_with_scattering_by_density_of_states_microvolt_per_K": {"300 K": [-192, -43, 20, -7], "600 K": [-238, -120, 0, -6], "900 K": [-143, -151, -40, -1]}, "seebeck_coefficient_by_axis_microvolt_per_K": {"a": {"300 K": [-277, -127, -63, -18], "600 K": [-312, -240, -124, -37], "900 K": [-148, -248, -172, -53]}, "c": {"300 K": [-242, -87, -54, -56], "600 K": [125, -194, -174, -99], "900 K": [265, 48, -256, -124]}}, "conductivity_over_relaxation_time_1e18_per_ohm_m_s": {"300 K": [0.18, 1.5, 7.7, 36], "600 K": [0.18, 1.1, 6.7, 34], "900 K": [0.68, 1.0, 5.8, 31]}, "conductivity_over_relaxation_time_by_axis_1e18_per_ohm_m_s": {"a": {"300 K": [0.25, 2.1, 11, 48], "600 K": [0.25, 1.5, 9.7, 45], "900 K": [0.87, 1.4, 8.2, 41]}, "c": {"300 K": [0.035, 0.22, 0.64, 13], "600 K": [0.048, 0.14, 0.71, 13], "900 K": [0.31, 0.24, 0.86, 12]}}, "undoped_seebeck_coefficient_microvolt_per_K": {"300 K": -254, "600 K": -128, "900 K": -59}, "undoped_seebeck_coefficient_with_scattering_by_density_of_states_microvolt_per_K": {"300 K": -380, "600 K": -214, "900 K": -136}, "undoped_seebeck_coefficient_by_axis_microvolt_per_K": {"a": {"300 K": -368, "600 K": -210, "900 K": -124}, "c": {"300 K": 345, "600 K": 324, "900 K": 281}}, "undoped_conductivity_over_relaxation_time_1e18_per_ohm_m_s": {"300 K": 0.0025, "600 K": 0.13, "900 K": 0.67}, "undoped_conductivity_over_relaxation_time_by_axis_1e18_per_ohm_m_s": {"a": {"300 K": 0.0032, "600 K": 0.16, "900 K": 0.84}, "c": {"300 K": 0.0012, "600 K": 0.059, "900 K": 0.32}}, "undoped_carriers_of_each_sign_per_cm3": {"300 K": 9400000000000000.0, "600 K": 7.5e+17, "900 K": 5.4e+18}, "fermi_level_above_the_conduction_band_bottom_eV": {"300 K": [-0.01, 0.08, 0.22, 0.48], "600 K": [-0.09, 0.02, 0.19, 0.47], "900 K": [-0.11, -0.05, 0.14, 0.45]}, "conductivity_mass_in_electron_masses": {"300 K": [0.16, 0.19, 0.37, 0.78], "600 K": [0.24, 0.27, 0.42, 0.82], "900 K": [0.37, 0.38, 0.49, 0.9]}, "seebeck_mass_in_electron_masses": {"300 K": [0.18, 0.22, 0.46, 0.75], "600 K": [0.28, 0.31, 0.51, 0.75], "900 K": [0.43, 0.44, 0.57, 0.71]}, "highest_power_factor_over_relaxation_time_1e10_W_per_m_K2_s": {"300 K": 3.7, "600 K": 12, "900 K": 20}, "doping_at_that_power_factor_per_cm3": {"300 K": 3e+20, "600 K": 3e+20, "900 K": 3e+20}, "seebeck_coefficient_at_that_power_factor_microvolt_per_K": {"300 K": -47, "600 K": -91, "900 K": -126}, "with_a_coefficient_of_at_least_100_microvolt_per_K": {"highest_power_factor_over_relaxation_time_1e10_W_per_m_K2_s": {"300 K": 2.4, "600 K": 12}, "doping_at_that_power_factor_per_cm3": {"300 K": 2e+19, "600 K": 2e+20}, "seebeck_coefficient_at_that_power_factor_microvolt_per_K": {"300 K": -101, "600 K": -101}}, "gap_of_these_bands_eV": 0.29}, "ground_state": {"method": "r²SCAN+rVV10", "program": "dft", "energy_above_hull_meV_per_atom": 0, "magnetic_order": "none"}, "notes_on_the_results": {"notes": ["The undoped crystal's own electrons and holes change the coefficient by 10 μV/K or more up to 10¹⁸ per cm³ at 600 K and up to 10¹⁹ at 900 K, and the second set's often at heavier doping and lower temperature too. Those values hang on the gap, and on giving electrons and holes the same relaxation time. r²SCAN usually makes a gap too narrow. HSE06 gives these bands a gap of 0.39 eV.", "The bands have a gap of 0.29 eV, against a gap of 1.04 eV without spin–orbit coupling.", "Within 0.3 eV of their bottom, the conduction bands have minima at the zone-boundary point k = (0, 0, 1.5) (one valley). Here k is in the reciprocal axes of the conventional cell. Valleys with a barrier of under 15 meV between them count as one.", "The highest power factor is sought among the dopings of 10¹⁷ to 10²¹ per cm³ that give the coefficient the carriers' own sign, and leave the Fermi level within 0.5 eV of the gap. At 300 and 600 K its coefficient is under 100 μV/K in size, so the carriers' own conduction of heat would leave a poor thermoelectric."]}, "run_times": {"this_property": ["r²SCAN single point, 2 runs (10 atoms): 7 s (32 k-points) and 12 s (5×5×5 k-mesh) on 4 vCPUs (AMD EPYC).", "r²SCAN single point with band energies, 2 runs (10 atoms, 32 k-points): 7 s (bands at 4 k-points) and 21 s (bands at 51 k-points) on 4 vCPUs (AMD EPYC).", "r²SCAN+SOC single point with band energies, 4 runs (10 atoms, 32 k-points): from 10 s (bands at 8 k-points) to 36 s (bands at 100 k-points) on 16 vCPUs (AMD EPYC), summing to 77 s.", "BoltzTraP2, band interpolation and Boltzmann transport (10 atoms, 5 bands, 122 irreducible k-points): 8 s on 4 vCPUs (AMD EPYC).", "BoltzTraP2, band interpolation and search for valleys (10 atoms, 5 bands, 122 irreducible k-points): 6 s on 4 vCPUs (AMD EPYC).", "Together these used 25 vCPU-minutes."]}}